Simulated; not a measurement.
{"material": "K(110) on SiC(10−10) (4H structure)", "family": "metal films on covalent crystals", "design": {"metal": "K(110)", "substrate": "4H-SiC(10-10)"}, "interface": "K(110) on SiC(10−10) (4H structure)", "metal_structure": "bcc", "model": "A clean film on a clean face, at 0 K. It is strained to a common cell with at least six of its atoms to a layer, and never to a smaller one or a multiple of that, even where the two lattices match, so it usually meets the face at many different sites. The work of adhesion is the work to part them, or twice the metal's surface energy if that is less. The contact angle follows from it by the Young–Dupré equation.", "method": "r²SCAN+rVV10 with PAW at 450 eV, in the DFT code. The learned potential PET-MAD searched for the face's reconstruction and the film's placing, and DFT relaxed the lowest that it found, with the ceramic's lower half held and the film's outer layers rigid. There is no dipole correction. Each material's crystal and surface energy, and an insulator's band edges, were calculated once beforehand, and aren't among this design's timed runs.", "check_against_measurements": {"summary": "This method failed its check. The work of adhesion was compared with published wetting, mostly read at second hand. Nearly all is of liquid drops, whose works were divided by 0.78, the median ratio of the liquids' measured tensions to the calculated surface energies. On 27 pairs, changes were 0.65 J/m² off, where 0.45 was allowed and predicting none gives 0.61, and the values were 0.7 J/m² too high on average, perhaps because the measured faces were oxidised. Changes of metal on one crystal were 0.44 off, against 0.70, and changes of crystal 0.92, against 0.36. The angle was not scored, and the height and the barrier are unchecked. Only six of the listed crystals were compared, and no film of Sb, Bi or a compound.", "properties": {}}, "warnings": ["To fit the cell, the film is strained by over 7% in one direction, far more than a thick film would hold. The work to part is that strained film's, while the metal's surface energy, which sets the contact angle and caps the work of adhesion, is the unstrained one."], "caution": "Some of these results are doubtful; see the notes after them.", "work_of_adhesion_J_per_m2": 0.26, "work_to_part_J_per_m2": 1.13, "work_to_part_before_sides_relax_J_per_m2": 1.46, "work_to_part_by_PET_MAD_J_per_m2": 1.07, "given_back_as_sides_relax_J_per_m2": {"film": 0.16, "ceramic": 0.17}, "contact_angle_degrees": 0, "metal_surface_energy_J_per_m2": 0.13, "ceramic_surface_energy_mean_of_both_faces_J_per_m2": 3.38, "first_layer_above_highest_ceramic_atom_angstrom": 1.95, "first_layer_to_nearest_ceramic_atom": {"K–Si": {"least_angstrom": 3.19, "mean_angstrom": 3.32, "film_atoms": 6, "film_atoms_near_the_least": 6, "near_means_within_angstrom": 0.35}, "K–C": {"least_angstrom": 2.7, "mean_angstrom": 2.95, "film_atoms": 6, "film_atoms_near_the_least": 5, "near_means_within_angstrom": 0.35}}, "in_the_top_angstrom_of_a_cell_of_the_bare_face": "3 C and 3 Si", "area_angstrom2": 123.8, "film_principal_strains": [0.0705, -0.0301], "angle_as_laid_between_film_shortest_in_plane_bond_and_face_shortest_repeat_degrees": 20.0, "k_mesh": [3, 2, 1], "electron_barrier_with_HSE06_edges_eV": 1.57, "ceramic_HSE06_gap_on_its_mesh_eV": 3.14, "barrier_range_over_the_middle_atoms_eV": 0.73, "barrier_definition": "The bulk's HSE06 conduction edge, lined up on the electrostatic potential at the slab's middle atoms, less the slab's r²SCAN+rVV10 Fermi level. The range is the span of those atoms' line-ups. That span is between single sites of a thin, relaxed slab, and isn't the mean's error. In 173 test designs the innermost atoms alone moved the mean by at most about 0.25 eV.", "bulk_HSE06_and_r2SCAN_edges_seconds_on_16_CPUs": 20, "crystals": ["SiC is indexed in P63mc, with a = 3.075 Å, c = 10.067 Å, as DFT relaxed it. It started from the Materials Project's entry mp-11714, which PET-MAD relaxed first."], "structure_relaxed_by_PET_MAD": {"cell_angstrom": [[3.075, 10.067, 0.0], [-12.299, 0.0, 0.0], [0.0, 0.0, 34.269]], "elements": ["Si", "Si", "Si", "Si", "C", "C", "C", "C", "Si", "Si", "Si", "Si", "Si", "Si", "Si", "Si", "C", "C", "C", "C", "C", "C", "C", "C", "Si", "Si", "Si", "Si", "C", "C", "C", "C", "Si", "Si", "Si", "Si", "C", "C", "C", "C", "Si", "Si", "Si", "Si", "Si", "Si", "Si", "Si", "C", "C", "C", "C", "C", "C", "C", "C", "Si", "Si", "Si", "Si", "C", "C", "C", "C", "Si", "Si", "Si", "Si", "C", "C", "C", "C", "Si", "Si", "Si", "Si", "Si", "Si", "Si", "Si", "C", "C", "C", "C", "C", "C", "C", "C", "Si", "Si", "Si", "Si", "C", "C", "C", "C", "Si", "Si", "Si", "Si", "C", "C", "C", "C", "Si", "Si", "Si", "Si", "Si", "Si", "Si", "Si", "C", "C", "C", "C", "C", "C", "C", "C", "Si", "Si", "Si", "Si", "C", "C", "C", "C", "K", "K", "K", "K", "K", "K", "K", "K", "K", "K", "K", "K", "K", "K", "K", "K", "K", "K", "K", "K", "K", "K", "K", "K"], "positions_angstrom": [[-7.687, 7.661, 5.551], [-4.612, 7.661, 5.551], [-1.537, 7.661, 5.551], [1.537, 7.661, 5.551], [-7.687, 9.376, 5.5], [-4.612, 9.376, 5.5], [-1.537, 9.376, 5.5], [1.537, 9.376, 5.5], [-9.224, 0.084, 6.136], [-6.15, 0.084, 6.136], [-3.075, 0.084, 6.136], [-0.0, 0.084, 6.136], [-9.224, 4.964, 6.415], [-6.149, 4.964, 6.415], [-3.074, 4.964, 6.415], [0.0, 4.964, 6.415], [-9.224, 1.916, 6.32], [-6.149, 1.916, 6.32], [-3.074, 1.916, 6.32], [0.0, 1.916, 6.32], [-9.224, 6.797, 6.117], [-6.149, 6.797, 6.117], [-3.075, 6.797, 6.117], [0.0, 6.797, 6.117], [-7.686, 2.467, 7.105], [-4.612, 2.467, 7.105], [-1.537, 2.467, 7.105], [-10.761, 2.467, 7.105], [-7.687, 4.372, 7.177], [-4.612, 4.372, 7.177], [-1.537, 4.372, 7.177], [-10.761, 4.372, 7.177], [-9.224, 7.592, 8.034], [-6.149, 7.592, 8.034], [-3.075, 7.592, 8.034], [-0.0, 7.592, 8.034], [-9.224, 9.459, 8.021], [-6.149, 9.459, 8.021], [-3.075, 9.459, 8.021], [0.0, 9.459, 8.021], [-7.687, 0.012, 8.9], [-4.612, 0.012, 8.9], [-1.537, 0.012, 8.9], [-10.762, 0.012, 8.9], [-7.687, 5.043, 8.969], [-4.612, 5.043, 8.969], [-1.537, 5.043, 8.969], [1.537, 5.043, 8.969], [-7.687, 1.894, 8.959], [-4.612, 1.894, 8.959], [-1.537, 1.894, 8.959], [-10.762, 1.894, 8.959], [-7.687, 6.922, 8.884], [-4.612, 6.922, 8.884], [-1.537, 6.922, 8.884], [1.537, 6.922, 8.884], [-9.224, 2.517, 9.816], [-6.149, 2.517, 9.816], [-3.075, 2.517, 9.816], [0.0, 2.517, 9.816], [-9.224, 4.41, 9.816], [-6.149, 4.41, 9.816], [-3.075, 4.41, 9.816], [-0.0, 4.41, 9.816], [-7.687, 7.566, 10.711], [-4.609, 7.566, 10.708], [-1.537, 7.567, 10.71], [1.538, 7.566, 10.713], [-7.687, 9.454, 10.702], [-4.61, 9.454, 10.702], [-1.538, 9.455, 10.702], [1.538, 9.454, 10.7], [-9.225, -0.009, 11.589], [-6.149, -0.007, 11.589], [-3.071, -0.005, 11.585], [-0.001, -0.01, 11.594], [-9.226, 5.06, 11.613], [-6.148, 5.057, 11.617], [-3.078, 5.055, 11.62], [-0.001, 5.058, 11.614], [-9.224, 1.885, 11.615], [-6.148, 1.888, 11.616], [-3.076, 1.891, 11.617], [-0.003, 1.885, 11.614], [-9.221, 6.936, 11.569], [-6.144, 6.934, 11.566], [-3.074, 6.933, 11.574], [-0.005, 6.935, 11.569], [-7.688, 2.555, 12.44], [-4.613, 2.563, 12.438], [-1.537, 2.555, 12.448], [-10.765, 2.55, 12.438], [-7.686, 4.42, 12.483], [-4.616, 4.429, 12.504], [-1.537, 4.426, 12.491], [-10.764, 4.417, 12.483], [-6.14, 7.53, 13.413], [-3.079, 7.526, 13.424], [-0.003, 7.538, 13.427], [-9.22, 7.536, 13.442], [-6.149, 9.447, 13.382], [-3.079, 9.446, 13.39], [0.002, 9.452, 13.375], [-9.228, 9.445, 13.385], [-4.623, 10.032, 14.266], [-1.53, 10.035, 14.242], [1.535, 10.019, 14.275], [-7.69, 10.018, 14.264], [-7.694, 5.13, 14.322], [-4.615, 5.142, 14.378], [-1.539, 5.144, 14.331], [1.54, 5.124, 14.323], [-7.688, 1.868, 14.325], [-4.615, 1.867, 14.325], [-1.537, 1.869, 14.325], [-10.772, 1.867, 14.312], [-7.68, 6.936, 14.201], [-4.611, 6.958, 14.26], [-1.534, 6.96, 14.251], [1.537, 6.931, 14.178], [-9.238, 2.699, 14.844], [-6.149, 2.716, 14.849], [-3.078, 2.709, 14.845], [-0.002, 2.721, 14.87], [-9.229, 4.418, 15.106], [-6.166, 4.43, 15.151], [-3.069, 4.423, 15.124], [-0.003, 4.448, 15.132], [1.415, 14.401, 17.584], [3.359, 10.513, 17.499], [-4.784, 14.179, 17.586], [-2.97, 7.996, 16.564], [3.958, 17.191, 16.775], [-3.282, 17.512, 16.571], [1.206, 17.152, 21.262], [4.26, 13.714, 21.234], [-3.275, 15.558, 21.425], [-0.364, 11.951, 21.168], [2.572, 8.499, 21.384], [-5.094, 10.262, 20.742], [0.179, 14.634, 25.02], [3.254, 11.278, 25.02], [-4.433, 12.956, 25.02], [-1.358, 9.601, 25.02], [4.791, 16.312, 25.02], [-2.895, 17.99, 25.02], [0.948, 17.151, 28.769], [4.023, 13.795, 28.769], [-3.664, 15.473, 28.769], [-0.589, 12.117, 28.769], [2.485, 8.762, 28.769], [-5.202, 10.44, 28.769]]}, "structure_relaxed_by_DFT": {"cell_angstrom": [[3.075, 10.067, 0.0], [-12.299, 0.0, 0.0], [0.0, 0.0, 34.269]], "elements": ["Si", "Si", "Si", "Si", "C", "C", "C", "C", "Si", "Si", "Si", "Si", "Si", "Si", "Si", "Si", "C", "C", "C", "C", "C", "C", "C", "C", "Si", "Si", "Si", "Si", "C", "C", "C", "C", "Si", "Si", "Si", "Si", "C", "C", "C", "C", "Si", "Si", "Si", "Si", "Si", "Si", "Si", "Si", "C", "C", "C", "C", "C", "C", "C", "C", "Si", "Si", "Si", "Si", "C", "C", "C", "C", "Si", "Si", "Si", "Si", "C", "C", "C", "C", "Si", "Si", "Si", "Si", "Si", "Si", "Si", "Si", "C", "C", "C", "C", "C", "C", "C", "C", "Si", "Si", "Si", "Si", "C", "C", "C", "C", "Si", "Si", "Si", "Si", "C", "C", "C", "C", "Si", "Si", "Si", "Si", "Si", "Si", "Si", "Si", "C", "C", "C", "C", "C", "C", "C", "C", "Si", "Si", "Si", "Si", "C", "C", "C", "C", "K", "K", "K", "K", "K", "K", "K", "K", "K", "K", "K", "K", "K", "K", "K", "K", "K", "K", "K", "K", "K", "K", "K", "K"], "positions_angstrom": [[-7.687, 7.661, 5.551], [-4.612, 7.661, 5.551], [-1.537, 7.661, 5.551], [1.537, 7.661, 5.551], [-7.687, 9.376, 5.5], [-4.612, 9.376, 5.5], [-1.537, 9.376, 5.5], [1.537, 9.376, 5.5], [-9.224, 0.084, 6.136], [-6.15, 0.084, 6.136], [-3.075, 0.084, 6.136], [-0.0, 0.084, 6.136], [-9.224, 4.964, 6.415], [-6.149, 4.964, 6.415], [-3.074, 4.964, 6.415], [0.0, 4.964, 6.415], [-9.224, 1.916, 6.32], [-6.149, 1.916, 6.32], [-3.074, 1.916, 6.32], [0.0, 1.916, 6.32], [-9.224, 6.797, 6.117], [-6.149, 6.797, 6.117], [-3.075, 6.797, 6.117], [0.0, 6.797, 6.117], [-7.686, 2.467, 7.105], [-4.612, 2.467, 7.105], [-1.537, 2.467, 7.105], [-10.761, 2.467, 7.105], [-7.687, 4.372, 7.177], [-4.612, 4.372, 7.177], [-1.537, 4.372, 7.177], [-10.761, 4.372, 7.177], [-9.224, 7.592, 8.034], [-6.149, 7.592, 8.034], [-3.075, 7.592, 8.034], [0.0, 7.592, 8.034], [-9.224, 9.459, 8.021], [-6.149, 9.459, 8.021], [-3.075, 9.459, 8.021], [0.0, 9.459, 8.021], [-7.687, 0.012, 8.9], [-4.612, 0.012, 8.9], [-1.537, 0.012, 8.9], [-10.762, 0.012, 8.9], [-7.687, 5.043, 8.969], [-4.612, 5.043, 8.969], [-1.537, 5.043, 8.969], [1.537, 5.043, 8.969], [-7.687, 1.894, 8.959], [-4.612, 1.894, 8.959], [-1.537, 1.894, 8.959], [-10.762, 1.894, 8.959], [-7.687, 6.922, 8.884], [-4.612, 6.922, 8.884], [-1.537, 6.922, 8.884], [1.537, 6.922, 8.884], [-9.224, 2.517, 9.816], [-6.149, 2.517, 9.816], [-3.075, 2.517, 9.816], [0.0, 2.517, 9.816], [-9.224, 4.41, 9.816], [-6.149, 4.41, 9.816], [-3.075, 4.41, 9.816], [0.0, 4.41, 9.816], [-7.686, 7.567, 10.7], [-4.609, 7.567, 10.7], [-1.537, 7.568, 10.701], [1.54, 7.566, 10.702], [-7.686, 9.453, 10.691], [-4.608, 9.453, 10.696], [-1.538, 9.454, 10.699], [1.541, 9.452, 10.69], [-9.224, -0.009, 11.583], [-6.151, -0.006, 11.595], [-3.067, -0.006, 11.579], [0.001, -0.011, 11.592], [-9.225, 5.059, 11.609], [-6.147, 5.056, 11.609], [-3.076, 5.056, 11.615], [0.0, 5.057, 11.609], [-9.224, 1.886, 11.617], [-6.149, 1.887, 11.62], [-3.074, 1.89, 11.618], [-0.002, 1.885, 11.616], [-9.222, 6.934, 11.554], [-6.144, 6.931, 11.551], [-3.072, 6.933, 11.566], [-0.003, 6.933, 11.554], [-7.688, 2.551, 12.45], [-4.612, 2.558, 12.444], [-1.536, 2.551, 12.452], [-10.765, 2.546, 12.446], [-7.686, 4.423, 12.48], [-4.615, 4.429, 12.499], [-1.535, 4.427, 12.489], [-10.764, 4.419, 12.486], [-6.137, 7.53, 13.382], [-3.074, 7.525, 13.408], [-0.001, 7.532, 13.391], [-9.218, 7.536, 13.404], [-6.144, 9.428, 13.337], [-3.078, 9.43, 13.388], [0.017, 9.432, 13.343], [-9.223, 9.429, 13.355], [-4.638, 9.981, 14.309], [-1.51, 10.001, 14.214], [1.547, 9.959, 14.318], [-7.678, 9.95, 14.277], [-7.692, 5.113, 14.318], [-4.615, 5.124, 14.363], [-1.536, 5.13, 14.33], [1.544, 5.112, 14.332], [-7.687, 1.835, 14.326], [-4.611, 1.83, 14.331], [-1.533, 1.831, 14.336], [-10.773, 1.818, 14.332], [-7.679, 6.932, 14.184], [-4.612, 6.951, 14.242], [-1.527, 6.956, 14.244], [1.542, 6.929, 14.167], [-9.235, 2.666, 14.844], [-6.149, 2.682, 14.855], [-3.074, 2.678, 14.851], [0.002, 2.702, 14.842], [-9.224, 4.386, 15.076], [-6.16, 4.404, 15.122], [-3.071, 4.398, 15.092], [-0.001, 4.422, 15.118], [1.349, 14.345, 17.617], [3.434, 10.507, 17.382], [-4.769, 14.109, 17.618], [-2.998, 8.004, 16.564], [3.731, 17.368, 16.692], [-3.295, 17.452, 16.579], [1.184, 17.137, 21.349], [4.279, 13.76, 21.227], [-3.201, 15.486, 21.458], [-0.411, 11.858, 21.091], [2.697, 8.508, 21.328], [-5.121, 10.277, 20.832], [0.178, 14.637, 24.984], [3.253, 11.282, 24.984], [-4.434, 12.959, 24.984], [-1.359, 9.604, 24.984], [4.79, 16.315, 24.984], [-2.897, 17.993, 24.984], [0.947, 17.154, 28.733], [4.021, 13.798, 28.733], [-3.665, 15.476, 28.733], [-0.591, 12.121, 28.733], [2.484, 8.765, 28.733], [-5.203, 10.443, 28.733]]}, "work_of_adhesion_is_capped": "The calculated work to part is larger than the metal's own work of cohesion, so the work of adhesion is the latter. The work to part is the interface's, and a margin of under about 0.1 J/m² doesn't settle which would break first.", "notes_on_the_results": {"warnings": ["The first layer's atoms have moved sideways against one another by 1.3 Å in rms, so that layer has turned or rearranged under the rest of the film, and the results are for that structure. In PET-MAD this placing takes 1.07 J/m² to part, against a median of 1.06 for all 16."]}, "run_times": ["search of a film's placings with PET-MAD (152 atoms): 110 s on 16 vCPUs (AMD EPYC).", "r²SCAN+rVV10 relaxation of a slab, 5 runs (24 to 152 atoms): 20 to 574 s each on 16 vCPUs (AMD EPYC, Intel Xeon).", "r²SCAN+rVV10 levels of a slab (152 atoms): 118 s on 16 vCPUs (Intel Xeon)."]}